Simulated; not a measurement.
{"formula": "BeC4O4·4H2O", "space_group": "Cmcm", "property": "Bader charges", "method": {"name": "r²SCAN+rVV10, with Bader's analysis of the density", "program": "our DFT code", "known_error": "In our tests on over 100 crystals, our DFT code's and VASP's mean charges of an element differed by 0.01 e in the median, and by about 0.3 e at most, in perchlorates, where our DFT code's match a calculation with all the electrons."}, "notes": ["Sites are numbered by element in the order of the structure's list, and are given only where an element's atoms differ by 0.05 e or more.", "A Bader charge is not an oxidation state: in a salt it's usually smaller, and in an alloy it also counts how the atoms share the space.", "Our own script averages the atoms' charges, and gives any maximum of the density on a bond between two like atoms of a non-metal or metalloid to those atoms.", "The remaining notes are on the crystal's structure and ground state.", "In a crystal of molecules, the gap in r²SCAN+rVV10 was typically 35 to 45% narrower than by G₀W₀ in our tests."], "structure": {"cell": {"a": 10.047, "b": 6.48, "c": 12.57}, "sites": [["Be", "4c", 0, 0.1697, 0.25], ["H", "16h", 0.0829, -0.0158, 0.1083], ["H", "16h", 0.1817, 0.35, 0.1849], ["C", "8e", 0.2951, 0, 0], ["C", "8e", 0.4399, 0, 0], ["O", "8f", 0, 0.0405, 0.1399], ["O", "8g", 0.138, 0.2953, 0.25], ["O", "16h", 0.2374, 0.0724, 0.5806]], "relaxed_in": "r²SCAN+rVV10", "starting_structure": "a calculated one from the Materials Cloud three-dimensional crystals database, as copied in the data set Massive Atomic Diversity"}, "values": {"mean_charges_e": {"Be": 1.77, "H": 0.67, "C": 0.86, "O": -1.32}, "charges_of_unlike_sites_e": {"C1": 1.87, "C2": -0.14, "O1": -1.39, "O2": -1.39, "O3": -1.25}, "mean_basin_volumes_Å3": {"Be": 1.3, "H": 1.5, "C": 8.9, "O": 17.1}}, "ground_state": {"method": "r²SCAN+rVV10", "program": "our DFT code", "energy_above_hull_meV_per_atom": 150, "magnetic_order": "none"}, "notes_on_the_results": {"notes": ["The basins leave out 9% of the cell, where the density is under 0.001 electrons per bohr³."]}, "run_times": {"this_property": ["Our DFT code, r²SCAN+rVV10 single point with Bader charges (42 atoms, 96 k-points): 20 s on 16 vCPUs (Intel Xeon)."]}}